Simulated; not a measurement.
{"formula": "AgMnPO4", "space_group": "P-1", "property": "magnetic ground state among collinear orders", "method": {"name": "r²SCAN+U (U = 1.7 eV on Mn)", "program": "dft", "known_error": "On oxides and halides with a U in our tests, it told rightly whether a magnet has a net moment or is an antiferromagnet in 158 of 184, missed measured ordered moments by 0.3 μB on average, and gave an order to 10 of 11 that really have none. Its competing phases and elements may have used one too. Put on one zero, their energies agreed within 0.13 meV per atom in nine of ten, but about one magnetic run in fifty ended in another state."}, "notes": ["The moments are spins alone, and a site's is that within a sphere whose radius is about 0.4 of its atom's shortest bond.", "A label such as Mn1 counts that element's sites, in the structure's order.", "In our tests on oxides, the gap in r²SCAN with a U missed measured ones by 0.5 eV on average, and was about as often too wide as too narrow."], "caution": "Some of these results are doubtful; see the notes after them.", "structure": {"cell": {"a": 5.73, "b": 6.645, "c": 9.69, "alpha": 74.33, "beta": 80.47, "gamma": 77.67}, "sites": [["Ag", "2i", 0.1748, 0.4772, 0.2587], ["Ag", "2i", 0.3066, 0.6247, 0.6224], ["Mn", "2i", 0.2182, 0.8313, 0.9286], ["Mn", "2i", 0.339, 0.9341, 0.288], ["P", "2i", 0.1865, 0.1503, 0.5881], ["P", "2i", 0.3113, 0.2907, 0.9632], ["O", "2i", 0.0742, 0.7365, 0.3764], ["O", "2i", 0.1301, 0.1627, 0.9421], ["O", "2i", 0.2193, 0.1229, 0.4343], ["O", "2i", 0.2275, 0.5272, 0.904], ["O", "2i", 0.2327, 0.9326, 0.6988], ["O", "2i", 0.3455, 0.2357, 0.1265], ["O", "2i", 0.372, 0.2807, 0.6036], ["O", "2i", 0.4343, 0.7825, 0.1112]], "relaxed_in": "r²SCAN+U (U = 1.7 eV on Mn)", "starting_structure": "a calculated one from the Materials Project"}, "values": {"magnetic_order": "antiferromagnetic", "kind_of_order_is_decided_in_this_method": true, "net_moment_μB_per_formula_unit": 0.0, "site_moments_μB": {"Mn1": [4.19, -4.19], "Mn2": [4.18, -4.18], "O2": [0.04, -0.04]}, "list_of_orders": [{"order": "the ground state's order (spins opposed in none of the Mn1–Mn1 pairs at 3.37 Å, all of the Mn1–Mn2 pairs at 3.38 Å, none of the Mn1–Mn1 pairs at 4.86 Å, all at 4.88 Å and all of the Mn2–Mn2 pairs at 5.12 Å)", "energy_meV_per_magnetic_atom": -7.7}, {"order": "spins opposed in all of the Mn1–Mn1 pairs at 3.37 Å, all of the Mn1–Mn2 pairs at 3.38 Å, none of the Mn1–Mn1 pairs at 4.86 Å, all at 4.88 Å and none of the Mn2–Mn2 pairs at 5.12 Å", "energy_meV_per_magnetic_atom": -7.5}, {"order": "spins opposed in all of the Mn1–Mn1 pairs at 3.37 Å, all of the Mn1–Mn2 pairs at 3.38 Å, none of the Mn1–Mn1 pairs at 4.86 Å, all at 4.88 Å and all of the Mn2–Mn2 pairs at 5.12 Å", "energy_meV_per_magnetic_atom": -7.5}, {"order": "parallel spins", "energy_meV_per_magnetic_atom": 0}]}, "ground_state": {"method": "r²SCAN+U", "program": "dft", "energy_above_hull_meV_per_atom": 0}, "notes_on_the_results": {"notes": ["By their coarse meshes of k-points, the list's energies can be several meV off.", "Spins are opposed in all of the Mn1–Mn2 pairs at 3.38 Å and in all at 3.92 Å.", "This is the lowest state found from 34 collinear starts. The list's distances and energies, per Mn, are from rougher runs with fewer k-points, on the structure relaxed from parallel spins. With the full k-points, and relaxed only where that promised a gain, this state lies 7.7 meV per Mn below parallel spins. Relaxing this order promised next to no gain, so its structure is the one to which the parallel start relaxed. The list leaves out further states, from −7.3 up."]}}